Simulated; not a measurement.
{"film": "IrAl", "face": "IrAl(110)", "precursor": "IrF6", "co_reactants": ["Al(CH3)3", "H2"], "about": "A calculated cycle of thermal atomic layer deposition (ALD), in growth on one face of the film itself, so it says nothing of nucleation on another material. Its values are calculated, and use a measurement only where they say so. The precursor and the process may never have been tried, and volatility wasn't calculated. * marks an adsorbed species, (g) a gas and (s) a solid. Formulas show which atoms are joined, and no multiple bonds.", "caveat": "In rev-vdW-DF2's tests of this slab with Cl, CO and an adatom, a finer k-mesh than the energies' moved an energy of adsorption by up to 0.04 eV (2.2%), a wider cell (where the site was the same) by 0.02 eV (1.0%), and more held layers by 0.08 eV (4.1%), where the percentages are of those energies' mean size.", "series": ["Thermal ALD on IrAl(110) with Al(CH3)3 and then H2, in which the metal's precursor changes", "Thermal ALD on IrAl(110) from IrF6, in which the co-reactant changes", "Thermal ALD from IrF6 and Al(CH3)3 and then H2, in which the film or its face changes"], "conditions": "IrF6 at 10 Pa for 2 s, then Al(CH3)3 at 100 Pa for 10 s, then H2 at 100 Pa for 10 s, each followed by 5 s in vacuum. Single Al(CH3)3 units are in equilibrium with larger molecules, which are taken to land as such units with no barrier.", "method": {"slab": "The slab was cut from the crystal at rev-vdW-DF2's lattice (a = 3.006 Å), and is 6.5 Å thick, with its lowest 50% of atoms held and Al and Ir outermost. In rev-vdW-DF2 it had the lowest surface energy, by only 1 to 3%, of 8 endings of 5 low-index faces that aren't polar, each in its smallest cell, at chemical potentials midway between those of the film's equilibria with its two neighbouring solids.", "dft": "Plane-wave PAW DFT in our DFT code. Each adsorbed fragment and each step was calculated alone on a slab about 11 to 14 Å wide. Learned potentials proposed poses and paths, and rev-vdW-DF2 gave the structures and the adsorbates' harmonic vibrations. r²SCAN+rVV10, optB88-vdW and RPBE are single points on those. optB88-vdW is close kin to rev-vdW-DF2, so their agreement shows little. RPBE has no dispersion, and can leave a molecule unbound on those structures, which acts as a false barrier to its landing, so its kinetics means little for bulky precursors.", "network": "The steps were listed by rule: the loss of each ligand, the scissions of small fragments, chosen transfers of H and of ligands, and the ways to volatile products. A step outside that list may be faster. A metal complex or silane that any of our cycles doses is taken only in the pose in which it lands, even where a step makes it on the face. Some have a form that is lower by 0.2 to about 2 eV, so such a step can be far too slow. No step here joins C* to C2*, which can matter. The co-reactant by itself runs on all this cycle's steps, which depend on the precursor's ligands, so its own deposit, and whether growth counts as self-limited, can differ greatly between cycles on one face.", "rates": "Harmonic transition-state theory, on the adsorbates' own modes less a saddle's lowest, with those under 50 cm⁻¹ raised to that, and ideal gases with their full entropy. There's no tunnelling, and equivalent paths count once. Diffusion and a molecule's landing in its adsorbed state are assumed to have no barrier. An atom joins or leaves a solid, with no barrier, as a bare adatom. On a flat face a lone one usually lies well above the solid, so the last ligand may leave more easily at a real step or island. A metal atom can also do so with one of the face's O, as at a kink, and in a further run with one halogen. Either can give etching, which may or may not be real. Where DFT's layers of a compound film's own elements, or of Al or Zn, gather into islands, atoms also pass straight between those and the solids, which can speed etching as well as growth, though a step's values are a lone adatom's. Other atoms first have to leave theirs.", "simulation": "Our own mean-field rate equations, with 15 sites a nm² and nothing fitted to measurements, ran from the clean face for up to 100 cycles. Residues can go on building up for thousands, so even a growth that isn't marked as still changing may later fall, or stop. By-products never return, one with a metal, Si or B but no C or H leaves no faster than its vapour pressure in that functional allows (where it isn't also a reactant, and the calculated solids and 100 Pa of O2 can make it up; RPBE's is often many powers of ten above the others', and can give false etching), and the face keeps its structure. In a cycle, residues stay on top and block the face, and a solid that their chemical potentials favour is only noted. The precursor was also run by itself, on the steps that all its cycles on this face share, and once more with its metal's carbides, nitrides, oxides and phosphides free to grow and one atomic layer of the film within reach. Any carbon of its own can also become graphite, with no barrier, in a third such run, and in no other. In those three its own O, and its N except on a nitride, are crowded as its other fragments are. No other solid has a surface of its own, so the model can miss the growth of an oxide that ends a real window. The cycles ended sooner only where they repeated exactly, or were very slow to integrate. Any others are marked as still changing if their deposit varied by over 5% plus 0.005 atoms a nm² in the last 30, unless they swing. A swing's mean can depend on the time steps. The metal and each calculated compound of the film's two elements can grow, with no barrier to nucleation or to mixing, though a bare metal atom reaches a compound only through its pure solid, and one atomic layer of the earlier film can react in each cycle, or in the whole of a reactant's run by itself. Many windows rest on that depth. Bare foreign adatoms that are under 1e-20 a site name no solid, unless the face also holds islands of them, or bare carbon chains.", "crowding": "A fragment's binding weakens as in DFT's layers of it, or of one with the same two or more atoms other than H, and steeply beyond the densest, which a small cell can make too sharp for a large ligand. Any other, and NH3, is raised by the layer's spreading pressure times its van der Waals footprint, and if it's volatile by at most its binding. Any attraction in DFT's layers is left out, unless single atoms gather into islands. A gas with a calculated vapour pressure counts as volatile above 1e-4 Pa, a sharp switch that can itself start or stop the growth. Only this cycle's own layers lend their curves, so another cycle on this face may crowd the same fragment differently. A molecule that may lie on top of the layer takes almost no room, so one that evaporates slowly can pile up past a layer. A metal complex's saddle is raised as its reactants are, and any other by the mean of its two sides. There are no hydrogen bonds between unlike species, so NH3 and H2O are hindered too much. In 5678 of our rev-vdW-DF2 calculations of a fragment or a saddle in a layer of another, made after this rule was chosen, the mean rise was 0.52 eV, and 0.80 eV by this rule, whose mean error was 0.50 eV (77% of the rises' mean size). 40% of those layers were of O, CO, Cl or F, and 75% on pure metals. A full layer can jam, since a step's products need their whole size in it, which can give a false lack of growth. Growth can be very sensitive to those sizes: making one residue 7% smaller cut one cycle's a hundredfold, and giving fragments that differ only in H their own sizes, in place of one, moved some onsets by over 200 K, in several functionals alike. The model also assumes that H crowds only H, that bare metal atoms crowd only each other, that a co-reactant's own O, N, halogen, Si, B, Al or Zn species crowd only each other (but for O beside a halide or oxide precursor), and that all the rest crowd each other. In DFT's layers those groups do crowd each other. The assumption stands in for a real layer's defects and for reactions on top of it, so the groups' amounts can add up to more than a real face holds. One further run has a single group."}, "checks_against_measurements": ["This model missed our pass mark against published processes (70% of each outcome right, and temperatures within 50 K, better than guessing their median and 75% in order). So did an earlier version, whose cases guided its changes. It ran at its own doses, on flat faces, and is fitted to no case, but wasn't built blind to any. Growth counted, self-limited or not, at any temperature that the paper tried, unless one foreign solid stayed favoured. The figures are rev-vdW-DF2's. Its new cases are too few for a pass. Of 6 processes that grew the metal, it grew it in 3, but all of those are just old cases with one more dose. In 6 that grew an oxide or a nitride, it grew no metal, but nothing else either. For 7 precursors, its temperatures of decomposition were a mean 219 K from the published ones (42% of the absolute temperature; +162 K with its sign), or 120 K (23%; +40 K) if their carbon can become graphite, against 85 K for guessing their median. Many of the published ones are only upper bounds, and one is disputed. On the old cases, which are no test of the changes, it grew the metal in 19 of the 24 that did (RPBE in 4, and rev-vdW-DF2 in 2 if every adsorbate crowds every other), and wrongly in 3 of the 11 that didn't. It was off by 78 K (16%; +58 K) in 18 lowest reported temperatures of growth, against 47 K for guessing, and by 267 K (50%; +255 K) in 8 of decomposition, or 126 K (24%; +37 K) with graphite, against 86 K. Temperatures outside 50 to 650 °C count as those ends, and without graphite 9 of the 15 precursors didn't decompose below 650 °C. Most of the processes that grew the metal burn the ligands of Ru, Rh or Ir, and none confirms the model's growth from a chloride, or of a silicide or an aluminide.", "Against the tabulated enthalpies of 26 whole reactions of 12 precursors (halides, carbonyls and RuO₄), for each molecule of precursor, the mean absolute error was 1.57 eV (47% of the mean size) in rev-vdW-DF2, 1.59 (47%) in r²SCAN+rVV10, 1.94 (57%) in optB88-vdW and 1.76 (52%) in RPBE. Every one was too far uphill in every method, so the methods' spread doesn't show this error. VASP repeated three of them in all but RPBE, and was a further 0.05 to 0.36 eV uphill (2% to 13% of the error). In rev-vdW-DF2, 93 differences between them of over 0.3 eV (5.1 on average) were 15% off, and 95% had the right sign. So rev-vdW-DF2 missed our pass mark (0.5 eV and 15%). For 3 that burn two precursors' ligands, the mean absolute error was 5.53 eV (8.9% of the mean size) in rev-vdW-DF2, 4.46 (7.1%) in r²SCAN+rVV10, 5.67 (9.1%) in optB88-vdW and 4.88 (7.8%) in RPBE. So rev-vdW-DF2 missed our pass mark (the same).", "Against 15 barriers of small molecules on Ru, Rh, Ir and NiAl, derived from measurements (three are those of functionals that match molecular beams, one of them RPBE), the mean absolute error was 0.41 eV (46% of the mean size) in rev-vdW-DF2, 0.50 (55%) in r²SCAN+rVV10, 0.35 (39%) in optB88-vdW and 0.16 (18%) in RPBE. On average rev-vdW-DF2 put the 7 from the gas 0.56 eV (77%) too low, the 5 splittings on the surface 0.29 eV (31%) too low and the 3 recombinations 0.28 eV (22%) too high. In rev-vdW-DF2, 29 differences between them of over 0.2 eV (0.87 on average) were 58% off, and 86% had the right sign. So rev-vdW-DF2 missed our pass mark (0.2 eV and 25%, with differences under 50% off and 85% right in sign). RPBE met it. Trends between faces are barely tested. No measured case had a halogen, a precursor or a large ligand, or was on Mo or a silicide.", "Against 9 binding energies of H, O and small molecules on Ru, Rh and Ir, derived from measurements, the mean absolute error was 0.33 eV (29% of the mean size) in rev-vdW-DF2, 0.49 (43%) in r²SCAN+rVV10, 0.33 (29%) in optB88-vdW and 0.29 (25%) in RPBE. In rev-vdW-DF2, all of them were too strong. RPBE's error is mostly that of NH₃ and two alkanes, which it binds too weakly or not at all. In rev-vdW-DF2, 7 differences between them of over 0.2 eV (0.61 on average) were 25% off, and 100% had the right sign. So rev-vdW-DF2 missed our pass mark (0.2 eV and 25%, with differences under 50% off and 85% right in sign). Trends between faces are barely tested. No measured case had a halogen, a precursor or a large ligand, or was on Mo or a compound."], "this_network": {"fragments": 49, "steps": {"with a saddle": 62, "with no saddle on their lowest proposed path": 3, "with an estimated top": 8, "dropped, since a fragment of theirs falls apart by itself": 4}, "layers": 11}, "how_steps_are_given": "Each functional's list is the reaction energy and the barrier (electronic, in eV), and log10 of the rate constant per second at 200, 300 and 400 °C. All are for the bare face, and count from reactants that lie apart, so crowding changes them. A rate is the constant times each reactant's coverage, and a landing's is for one site at its dose's pressure. The bonds and the prefactor are rev-vdW-DF2's, and the prefactor goes with the electronic barrier at 300 °C. The lists of fastest steps rank only scissions, chosen transfers and desorption, and not additions or most other reverse steps, which may be faster.", "cycle": {"simulation": "rev-vdW-DF2's at 600 °C", "outcome": "self-limited growth, off the film's composition; a dose converts or removes nearly all of the main solid within reach, so the amounts may depend on that assumed depth", "its last cycle's balance for each Ir atom, to two figures, without traces but with side reactions, which an endless supply of gas can make huge": "2.5 IrF6(g) + 8.8 Al(CH3)3(g) → 0.49 Ir2Al9(s) + 0.02 IrAl3(s) + 1.5 IrF4(g) + 0.31 Al(CH3)F2(g) + 2.1 AlF3(g) + 1.9 AlF(g) + 0.52 C2H4(g) + 11 C2H2(g) + 23 H2(g) + 2 CH3(g) + 0.27 CH4(g) + 0.21 HF(g)", "doubt": "For its gases to leave at 600 °C, the model's crowding has to weaken their binding: IrF4's by at least 1.6 eV. On a real face they may stay, or react in another way.", "route": "One closed route along that cycle's net flows, for one unit of Ir2Al9. Others run beside it, so its net reaction needn't be the balance. On balance this route takes up no H2.", "net": {"reaction": "2 IrF6(g) + 13 Al(CH3)3(g) → Ir2Al9(s) + 4 AlF3(g) + 39/2 C2H2(g) + 39 H2(g)", "electronic energy, and free energy at 200, 300 and 400 °C with each gas at 1 bar, in eV": {"rev-vdW-DF2": [29.12, -4.22, -9.61, -15.08], "r²SCAN+rVV10": [34.59, 1.25, -4.14, -9.61], "optB88-vdW": [29.13, -4.2, -9.59, -15.07], "RPBE": [29.49, -3.84, -9.23, -14.71]}, "agreement": "The functionals agree on the sign at 300 °C, where they differ by up to 5.47 eV, or 67% of its mean size.", "by_other_methods": {"about": "Enthalpy at 298 K, partly from measurement. The gases and the solid's free atoms are in each method, in Gaussians, with rev-vdW-DF2's vibrations. The atoms condense by their elements' measured enthalpies of sublimation (CRC Handbook, 2000), and a compound forms from its elements in rev-vdW-DF2. It has no spin–orbit coupling, whose lowering of a heavy atom would put deposition further downhill. No rate or simulation uses it. Against the tabulated enthalpies of 12 reductions of gaseous halides and oxides by H₂, the mean absolute error was 0.46 eV (20% of the mean size) in ωB97M-V, 0.55 (23%) in ωB97M(2) and 0.35 (15%) in CCSD(T). So ωB97M-V missed our pass mark (0.5 eV and 15%). On the 26 reactions by which the slabs' methods were checked, the mean absolute error was 0.72 eV (21% of the mean size) in ωB97M-V, 0.85 (25%) in ωB97M(2) and 0.32 (9.4%) in CCSD(T). On the 3 that burn ligands, the mean absolute error was 1.68 eV (2.7% of the mean size) in ωB97M-V, 1.68 (2.7%) in ωB97M(2) and 0.32 (2.1%) in CCSD(T) (on the 1 that gave a value). No scored case had Rh or Ir.", "enthalpy_at_25_°C_eV": {"CCSD(T)": 17.11, "ωB97M-V": 22.53, "ωB97M(2)": 21.86}}}, "doses": [{"dose": "IrF6", "sum": "4/9 Ir2Al9(s) + 2 IrF6(g) → 26/9 Ir(s) + 4 AlF3(g)", "steps": [{"step": "IrF6(g) → IrF6*", "times": "2", "rev-vdW-DF2": [-4.2, 0.0, 3.7, 3.6, 3.6], "r²SCAN+rVV10": [-4.55, 0.0, 3.7, 3.6, 3.6], "optB88-vdW": [-4.7, 0.0, 3.7, 3.6, 3.6], "RPBE": [-2.59, 0.0, 3.7, 3.6, 3.6]}, {"step": "IrF6* → IrF5* + F*, with no saddle by assumption", "times": "2", "note": "Many starts of IrF6* fell apart as they relaxed on the learned potential PET-MAD, so the simulation lets it split and rejoin with no saddle, beside any path that has one. DFT didn't test that.", "reaction_energy_eV": {"rev-vdW-DF2": -2.09, "r²SCAN+rVV10": -1.87, "optB88-vdW": -2.06, "RPBE": -2.32}}, {"step": "IrF5* → IrF4* + F*", "times": "2", "rev-vdW-DF2": [-1.2, 0.31, 9.8, 10.3, 10.7], "r²SCAN+rVV10": [-1.19, 0.33, 9.6, 10.2, 10.6], "optB88-vdW": [-1.3, 0.31, 9.8, 10.4, 10.8], "RPBE": [-1.15, 0.32, 9.7, 10.3, 10.7], "bonds_at_the_saddle": "Ir–F 2.44 Å", "log10_prefactor": 13.1}, {"step": "IrF4* → IrF3* + F*", "times": "2", "note": "In DFT further bonds parted beyond its top.", "rev-vdW-DF2": [-0.25, 0.71, 6.6, 7.9, 8.9], "r²SCAN+rVV10": [-0.14, 0.7, 6.7, 8.0, 9.0], "optB88-vdW": [-0.13, 0.67, 7.1, 8.3, 9.2], "RPBE": [-0.53, 0.59, 7.9, 9.0, 9.8], "bonds_at_the_saddle": "Ir–F 3.17 Å", "log10_prefactor": 14.2}, {"step": "IrF3* → IrF2* + F*", "times": "2", "note": "In DFT further bonds parted beyond its top.", "rev-vdW-DF2": [-0.07, 0.59, 7.7, 8.8, 9.5], "r²SCAN+rVV10": [0.09, 0.66, 7.0, 8.2, 9.0], "optB88-vdW": [-0.2, 0.51, 8.5, 9.5, 10.1], "RPBE": [-0.04, 0.46, 9.0, 9.9, 10.5], "bonds_at_the_saddle": "Ir–F 2.35 Å", "log10_prefactor": 14.0}, {"step": "IrF2* → IrF* + F*", "times": "2", "rev-vdW-DF2": [-0.47, 0.52, 7.8, 8.8, 9.4], "r²SCAN+rVV10": [-0.38, 0.64, 6.5, 7.7, 8.5], "optB88-vdW": [-0.5, 0.43, 8.8, 9.5, 10.1], "RPBE": [-0.63, 0.48, 8.2, 9.1, 9.7], "bonds_at_the_saddle": "Ir–F 2.31 Å", "log10_prefactor": 13.3}, {"step": "IrF* → Ir* + F*", "times": "2", "rev-vdW-DF2": [0.19, 1.7, 3.6, 4.9], "r²SCAN+rVV10": [0.35, 1.05, 1.5, 3.4, 4.8], "optB88-vdW": [0.06, 1.0, 2.0, 3.9, 5.2], "RPBE": [0.25, 0.4, 2.5, 4.0], "bonds_at_the_saddle": "Ir–F 2.53 Å", "log10_prefactor": 12.7}, {"step": "Ir* → Ir(s)", "times": "2", "reaction_energy_eV": {"rev-vdW-DF2": -1.71, "r²SCAN+rVV10": -1.82, "optB88-vdW": -1.55, "RPBE": -1.53}}, {"step": "1/7 Ir2Al9(s) → 2/7 IrAl(s) + Al*", "times": "28/9", "reaction_energy_eV": {"rev-vdW-DF2": -0.59, "r²SCAN+rVV10": -0.66, "optB88-vdW": -0.58, "RPBE": -0.39}}, {"step": "IrAl(s) → Ir(s) + Al*", "times": "8/9", "reaction_energy_eV": {"rev-vdW-DF2": 0.97, "r²SCAN+rVV10": 1.13, "optB88-vdW": 0.99, "RPBE": 1.17}}, {"step": "Al* + F* → AlF*", "times": "4", "rev-vdW-DF2": [-1.61, 0.15, 10.8, 11.1, 11.3], "r²SCAN+rVV10": [-1.82, 0.08, 11.5, 11.7, 11.7], "optB88-vdW": [-1.53, 0.2, 10.2, 10.6, 10.8], "RPBE": [-1.74, 0.33, 8.9, 9.5, 9.9], "bonds_at_the_saddle": "Al–F 3.09 Å", "log10_prefactor": 12.4}, {"step": "AlF* + F* → AlF2*", "times": "4", "rev-vdW-DF2": [-0.85, 0.15, 10.9, 11.2, 11.4], "r²SCAN+rVV10": [-0.94, 0.2, 10.4, 10.7, 11.0], "optB88-vdW": [-0.83, 0.14, 11.0, 11.3, 11.4], "RPBE": [-0.74, 0.19, 10.5, 10.8, 11.1], "bonds_at_the_saddle": "Al–F 2.46 Å", "log10_prefactor": 12.5}, {"step": "AlF2* + F* → AlF3*", "times": "4", "rev-vdW-DF2": [-0.69, 0.09, 11.4, 11.5, 11.7], "r²SCAN+rVV10": [-0.79, 0.08, 11.5, 11.6, 11.7], "optB88-vdW": [-0.69, 0.09, 11.4, 11.6, 11.7], "RPBE": [-0.6, 0.13, 11.0, 11.2, 11.4], "bonds_at_the_saddle": "Al–F 2.98 Å", "log10_prefactor": 12.3}, {"step": "AlF3* → AlF3(g)", "times": "4", "rev-vdW-DF2": [2.2, 2.2, -5.6, -1.7, 1.0], "r²SCAN+rVV10": [2.48, 2.48, -8.6, -4.2, -1.1], "optB88-vdW": [2.29, 2.29, -6.6, -2.5, 0.3], "RPBE": [1.54, 1.54, 1.5, 4.1, 6.0], "log10_prefactor": 17.6}]}, {"dose": "Al(CH3)3", "sum": "26/9 Ir(s) + 13 Al(CH3)3(g) → 13/9 Ir2Al9(s) + 39/2 C2H2(g) + 39 H2(g)", "steps": [{"step": "Al(CH3)3(g) → Al(CH3)3*", "times": "13", "rev-vdW-DF2": [-1.81, 0.0, 5.0, 4.9, 4.9], "r²SCAN+rVV10": [-2.07, 0.0, 5.0, 4.9, 4.9], "optB88-vdW": [-1.77, 0.0, 5.0, 4.9, 4.9], "RPBE": [-0.77, 0.0, 5.0, 4.9, 4.9]}, {"step": "Al(CH3)3* → Al(CH3)2* + CH3*", "times": "13", "note": "Its lowest proposed path had no saddle. Any further barrier is the height of a pose on that path over the lowest one.", "rev-vdW-DF2": [-0.26, 0.0, 13.0, 13.1, 13.1], "r²SCAN+rVV10": [-0.34, 0.0, 13.0, 13.1, 13.1], "optB88-vdW": [-0.17, 0.0, 13.0, 13.1, 13.1], "RPBE": [-0.28, 0.0, 13.0, 13.1, 13.1], "log10_prefactor": 13.1}, {"step": "Al(CH3)2* → Al(CH3)* + CH3*", "times": "13", "rev-vdW-DF2": [-0.39, 0.22, 11.0, 11.3, 11.6], "r²SCAN+rVV10": [-0.37, 0.15, 11.7, 11.9, 12.1], "optB88-vdW": [-0.41, 0.28, 10.4, 10.8, 11.1], "RPBE": [-0.46, 0.29, 10.2, 10.7, 11.0], "bonds_at_the_saddle": "Al–C 3.54 Å", "log10_prefactor": 13.2}, {"step": "Al(CH3)* → Al* + CH3*", "times": "13", "rev-vdW-DF2": [0.83, 1.61, -4.8, -1.8, 0.3], "r²SCAN+rVV10": [0.93, 1.88, -7.7, -4.2, -1.7], "optB88-vdW": [0.87, 1.64, -5.1, -2.0, 0.1], "RPBE": [1.12, 1.93, -8.1, -4.6, -2.1], "bonds_at_the_saddle": "Al–C 2.67 Å", "log10_prefactor": 12.4}, {"step": "CH3* → CH2* + H*", "times": "39", "rev-vdW-DF2": [-0.05, 0.48, 8.1, 8.8, 9.3], "r²SCAN+rVV10": [-0.17, 0.39, 9.1, 9.6, 10.0], "optB88-vdW": [0.07, 0.62, 6.6, 7.6, 8.2], "RPBE": [0.08, 0.59, 7.0, 7.8, 8.5], "bonds_at_the_saddle": "C–H 1.55 Å", "log10_prefactor": 13.0}, {"step": "CH2* → CH* + H*", "times": "39", "rev-vdW-DF2": [-0.15, 0.59, 7.9, 8.8, 9.5], "r²SCAN+rVV10": [-0.21, 0.63, 7.5, 8.5, 9.2], "optB88-vdW": [-0.09, 0.59, 7.9, 8.8, 9.5], "RPBE": [-0.16, 0.7, 6.7, 7.9, 8.7], "bonds_at_the_saddle": "C–H 1.48 Å", "log10_prefactor": 14.0}, {"step": "2/9 Ir(s) + Al* → 1/9 Ir2Al9(s)", "times": "13", "reaction_energy_eV": {"rev-vdW-DF2": 0.24, "r²SCAN+rVV10": 0.26, "optB88-vdW": 0.23, "RPBE": 0.05}}, {"step": "2 CH* → C2H2*", "times": "39/2", "rev-vdW-DF2": [-1.17, 0.81, 3.3, 4.8, 5.9], "r²SCAN+rVV10": [-1.2, 0.86, 2.7, 4.4, 5.5], "optB88-vdW": [-1.25, 0.73, 4.1, 5.5, 6.5], "RPBE": [-1.05, 0.98, 1.5, 3.4, 4.7], "bonds_at_the_saddle": "C–C 2.18 Å", "log10_prefactor": 12.0}, {"step": "C2H2* → C2H2(g)", "times": "39/2", "rev-vdW-DF2": [2.75, 2.75, -11.4, -6.5, -3.0], "r²SCAN+rVV10": [3.1, 3.1, -15.1, -9.5, -5.6], "optB88-vdW": [2.6, 2.6, -9.8, -5.1, -1.8], "RPBE": [2.08, 2.08, -4.2, -0.5, 2.1], "log10_prefactor": 17.7}, {"step": "2 H* → H2*, with no saddle by assumption", "times": "39", "note": "Many starts of H2* fell apart as they relaxed on the learned potential PET-MAD, so the simulation lets it split and rejoin with no saddle, beside any path that has one. DFT didn't test that.", "reaction_energy_eV": {"rev-vdW-DF2": 1.2, "r²SCAN+rVV10": 1.43, "optB88-vdW": 1.09, "RPBE": 1.04}}, {"step": "H2* → H2(g)", "times": "39", "rev-vdW-DF2": [0.04, 0.04, 11.7, 11.6, 11.5], "r²SCAN+rVV10": [0.04, 0.04, 11.7, 11.6, 11.5], "optB88-vdW": [0.06, 0.06, 11.5, 11.5, 11.4], "RPBE": [-0.01, 0.0, 12.2, 12.0, 11.9], "log10_prefactor": 11.9}]}]}, "competing_reactions": {"fastest_steps_of_each_reactant_and_ligand": {"IrF6*": [{"step": "IrF6* → IrF5* + F*", "rev-vdW-DF2": [-2.09, 0.02, 12.5, 12.6, 12.6], "r²SCAN+rVV10": [-1.87, 0.04, 12.3, 12.4, 12.5], "optB88-vdW": [-2.06, 0.03, 12.5, 12.5, 12.6], "RPBE": [-2.32, 0.0, 12.8, 12.8, 12.8], "bonds_at_the_saddle": "Ir–F 2.45 Å", "log10_prefactor": 12.8}, {"step": "IrF6* + Al(CH3)3* → Al(CH3)3F* + IrF5*", "note": "Its top isn't a converged saddle, but is held where a learned potential's was.", "rev-vdW-DF2": [-2.87, 0.74, 4.1, 5.3, 6.3], "r²SCAN+rVV10": [-2.91, 0.45, 7.2, 7.9, 8.4], "optB88-vdW": [-2.69, 1.0, 1.3, 3.1, 4.3], "RPBE": [-2.81, 0.83, 3.2, 4.6, 5.6], "log10_prefactor": 11.9}, {"step": "IrF6* → IrF6(g)", "rev-vdW-DF2": [4.2, 4.2, -27.2, -19.6, -14.2], "r²SCAN+rVV10": [4.55, 4.55, -31.0, -22.7, -16.9], "optB88-vdW": [4.7, 4.7, -32.6, -24.0, -18.0], "RPBE": [2.59, 2.59, -10.1, -5.4, -2.2], "log10_prefactor": 17.3}], "Al(CH3)3*": [{"step": "Al(CH3)3* → Al(CH3)2* + CH3*", "values": "as above"}, {"step": "IrF6* + Al(CH3)3* → Al(CH3)3F* + IrF5*", "values": "as above"}, {"step": "Al(CH3)3* → Al(CH3)3(g)", "rev-vdW-DF2": [1.81, 1.81, -1.0, 2.1, 4.3], "r²SCAN+rVV10": [2.07, 2.07, -3.7, -0.1, 2.4], "optB88-vdW": [1.77, 1.77, -0.5, 2.5, 4.7], "RPBE": [0.77, 0.77, 10.0, 11.3, 12.1], "log10_prefactor": 18.1}], "H2*": [{"step": "H2* → 2 H*, with no saddle by assumption", "note": "Many starts of H2* fell apart as they relaxed on the learned potential PET-MAD, so the simulation lets it split and rejoin with no saddle, beside any path that has one. DFT didn't test that.", "reaction_energy_eV": {"rev-vdW-DF2": -1.2, "r²SCAN+rVV10": -1.43, "optB88-vdW": -1.09, "RPBE": -1.04}}, {"step": "H2* → H2(g)", "values": "as above"}, {"step": "H2* + F* → HF* + H*", "note": "Its top isn't a converged saddle, but is held where a learned potential's was.", "rev-vdW-DF2": [-0.22, 0.0, 10.4, 10.5, 10.5], "r²SCAN+rVV10": [-0.4, 0.0, 12.8, 12.4, 12.1], "optB88-vdW": [-0.01, 0.17, 8.3, 8.7, 8.9], "RPBE": [-0.1, 0.05, 9.6, 9.7, 9.8], "log10_prefactor": 10.5}], "CH3*": [{"step": "CH3* → CH2* + H*", "values": "as above"}, {"step": "CH3* → CH3(g)", "rev-vdW-DF2": [2.04, 2.04, -4.9, -1.3, 1.1], "r²SCAN+rVV10": [1.93, 1.93, -3.6, -0.3, 2.0], "optB88-vdW": [1.99, 1.99, -4.3, -0.9, 1.5], "RPBE": [1.58, 1.58, 0.1, 2.8, 4.6], "log10_prefactor": 16.6}]}, "the_precursor_alone": {"about": "One dose and purge of the precursor on the clean face at 400 °C, in rev-vdW-DF2's simulation.", "gases_given_off_less_taken_up_per_nm2": {"IrF6(g)": -6.7, "IrF4(g)": 2.1, "AlF3(g)": 0.56, "IrF5(g)": 0.55}, "left_on_each_nm2": {"F*": 13, "AlF3*": 4.7, "Ir*": 0.067}, "doubt": "For its gases to leave at 400 °C, the model's crowding has to weaken their binding: IrF4's by at least 2.4 eV and IrF5's by at least 3.2 eV. On a real face they may stay, or react in another way.", "one_of_its_routes": "IrF6(g) → IrF4(g) + 2 F*", "steps": [{"step": "IrF6(g) → IrF6*", "values": "as above"}, {"step": "IrF6* → IrF5* + F*, with no saddle by assumption", "values": "as above"}, {"step": "IrF5* → IrF4* + F*", "values": "as above"}, {"step": "IrF4* → IrF4(g)", "rev-vdW-DF2": [5.01, 5.01, -34.3, -25.1, -18.7], "r²SCAN+rVV10": [5.12, 5.12, -35.4, -26.1, -19.5], "optB88-vdW": [5.32, 5.32, -37.5, -27.8, -21.0], "RPBE": [3.6, 3.6, -19.3, -12.7, -8.2], "log10_prefactor": 19.0}]}, "by_thermodynamics": {"about": "Each reactant's most favourable overall reaction by itself or with the film, whatever its rate, among the calculated solids and this network's gases, by rev-vdW-DF2's free energy at 300 °C.", "IrF6": {"reaction": "2 IrAl(s) + IrF6(g) → 2 AlF3(s) + 3 Ir(s)", "electronic energy, and free energy at 200, 300 and 400 °C with each gas at 1 bar, in eV": {"rev-vdW-DF2": [-15.41, -14.24, -14.01, -13.79], "r²SCAN+rVV10": [-16.25, -15.07, -14.84, -14.62], "optB88-vdW": [-16.02, -14.84, -14.62, -14.39], "RPBE": [-13.09, -11.91, -11.68, -11.46]}, "agreement": "The functionals agree on the sign at 300 °C, where they differ by up to 3.16 eV, or 23% of its mean size."}, "Al(CH3)3": {"reaction": "1/2 IrAl(s) + Al(CH3)3(g) → 1/2 IrAl3(s) + 3/4 C(s) + 9/4 CH4(g)", "electronic energy, and free energy at 200, 300 and 400 °C with each gas at 1 bar, in eV": {"rev-vdW-DF2": [-1.64, -1.99, -2.07, -2.14], "r²SCAN+rVV10": [-1.73, -2.08, -2.16, -2.23], "optB88-vdW": [-1.52, -1.87, -1.94, -2.01], "RPBE": [-1.53, -1.87, -1.95, -2.02]}, "agreement": "The functionals agree on the sign at 300 °C, where they differ by up to 0.22 eV, or 11% of its mean size."}, "H2": "none"}, "decomposition_in_the_gas": {"method": "Single points in Gaussian bases in our DFT code, on PBE0-D3(BJ) structures, for the single steps that a search with the learned potential OrbMol-v2 found likeliest. Saddles have transition-state theory's rates, and bonds that break without one a ceiling, from rejoining at every collision. The rates are for 10 Pa of the vapour in 100 Pa of N2, and are forward ones alone, so less is lost where the products rejoin. Surfaces, chains and routes of several steps aren't counted, and can be far faster. Against 5 measured rates of silanes' and aluminium alkyls' eliminations at high pressure, the rates were off by a mean factor of 18.1 in ωB97M-V, 19.8 in PBE0-D3(BJ) and 86.0 in r²SCAN-D4. As free-energy barriers, in ωB97M-V, 8 differences between them of over 0.2 eV (0.68 on average) were 29% off, and 100% had the right sign. So ωB97M-V missed our pass mark (tenfold, with differences under 50% off and 85% right in sign). No transition metal's rate was checked, nor the slowing at low pressure. These rates aren't in the simulation.", "IrF6": {"fastest_at_400_°C": "IrF6 → IrF5 + F", "log10 of a ceiling on the calculated channels' forward rate per second at 200, 300 and 400 °C": {"ωB97M-V": [-12.5, -7.4, -4.0], "PBE0-D3(BJ)": [-14.9, -9.2, -5.4], "r²SCAN-D4": [-21.1, -14.2, -9.4], "ωB97M(2)": [-13.8, -8.3, -4.7], "CCSD(T)": [-13.4, -8.0, -4.5]}}, "Al(CH3)3": {"fastest_at_400_°C": "Al(CH3)3 → Al(CH3)2 + CH3", "log10 of a ceiling on the calculated channels' forward rate per second at 200, 300 and 400 °C": {"ωB97M-V": [-21.6, -14.8, -9.9], "PBE0-D3(BJ)": [-18.9, -12.6, -8.1], "r²SCAN-D4": [-17.6, -11.4, -7.1], "ωB97M(2)": [-21.1, -14.3, -9.6], "CCSD(T)": [-20.3, -13.7, -9.0]}}, "H2": {"fastest_at_400_°C": "H2 → 2 H", "log10 of a ceiling on the calculated channels' forward rate per second at 200, 300 and 400 °C": {"ωB97M-V": [-39.8, -31.6, -25.8], "PBE0-D3(BJ)": [-38.0, -30.1, -24.5], "r²SCAN-D4": [-39.4, -31.3, -25.6], "ωB97M(2)": [-39.8, -31.6, -25.8], "CCSD(T)": [-40.2, -31.9, -26.1]}}}}, "simulated_growth": {"about": "Simulated every 25 °C. Growth is the metal's atoms a nm² in the last cycle, and counts from 0.15. It's unlimited, as in chemical vapour deposition, if it's over 30 or if a dose of the precursor by itself still deposits over a quarter as much after 200 to 1,900 s of it, on the shared steps, which lack any traps or routes that this cycle's add. That deposit may then still be changing, by tenfold or more. What one reactant deposits otherwise is named at about that share, and etching is a net loss of the metal. Such rates assume an endless supply of gas. Self-limited growth needn't be saturated, since the cycle may clear the residues that stop a reactant by itself. A window is where growth is self-limited, the metal's share of the deposit is within 9 at.% of the film's, the precursor doesn't go on depositing with its residues, and no foreign solid is named. One is named only if it's favoured at the end of every dose (in unlimited growth, of the precursor's), among the elements and the incomplete set of compounds, nearly all binary, that were calculated. The face also has to hold over one atom a nm² of each of its foreign elements, even if only in whole ligands, so a solid may be favoured within a window too. Of several, the one that gains most for each of its atoms is named, though another may be more stable. Where the cycles swing, and no solid passes that test in all of them, one that passes it in over half of them is named. Wherever growth passed those tests as self-limited, up to five cycles were also run with the precursor's dose 100 times as long, and likewise with that of any co-reactant with Al or Zn. The precursor's part of a deposit is its metal, and that co-reactant's is all the rest. Unless that part was then under 4.5 atoms a nm², or under 7.5 times the usual growth, whole runs followed with the dose 10 and 100 times as long, and one that swings gives its mean. A rise from one length to the next is steep if each usual dose's length adds over 0.15 atoms a nm², and over a quarter of the usual growth. Growth doesn't count as self-limited where that part passes 45 atoms a nm² (80 for the precursor on a metal, with a co-reactant of Si or B, or with one of Al or Zn where the precursor alone deposits under 0.15) with or after a steep rise, even if it then levels off. Where the hundredfold dose gave under 45, but over 13.5 and over 22.5 times the usual growth, a dose 1,000 times as long was run too, which counts only if its own rise is steep. All those runs start from the clean face, which a longer dose can poison sooner, so a rise can be missed. The amounts are given up to 400 °C, and not for the further runs. All four functionals put every checked deposition from a halide, a carbonyl or RuO4 too far uphill, by about half of its enthalpy's mean size, so a lack of growth, or etching, may be false even where they agree.", "doubt": "AlF or AlF3 or IrF4 leaves as fast as its vapour pressure in the model allows at 375 to 500 °C in rev-vdW-DF2; 50 to 75 and 475 to 650 °C in r²SCAN+rVV10; 50 and 425 to 550 °C in optB88-vdW; 150 to 200 °C in RPBE. That rate is an upper bound, and the pressure can be several powers of ten off, so any etching, onset or end of growth there is unsure. At 300 to 350 °C in rev-vdW-DF2; 350 to 400 and 450 °C in r²SCAN+rVV10; 300 to 400 °C in optB88-vdW the cycles don't settle, but swing, and their mean is given. Such swings need the model's uniform layer, and may not be real. In rev-vdW-DF2 at 350 to 400 °C a dose converts or removes nearly all of the main solid in the one layer within reach, so with a deeper reach it might go on. Near or below the simulated amounts of F*, DFT's layers rebuild the face or react, so their saturation is unsure, and a real face may go on reacting. Whether rev-vdW-DF2 has a window rests on which adsorbates are assumed to crowd each other.", "rev-vdW-DF2": {"outcomes": {"50 to 100 °C": "no growth of IrAl", "125 to 250 °C": "no growth of IrAl, with solid AlF3 favoured", "275 to 325 °C": "growth, off the film's composition, with solid AlF3 favoured; the co-reactant by itself, from the clean face, goes on depositing its own metal", "350 to 375 °C": "growth, off the film's composition; a dose converts or removes nearly all of the main solid within reach, so the amounts may depend on that assumed depth; the co-reactant by itself, from the clean face, goes on depositing its own metal", "400 to 450 °C": "the cycles deposit an excess of the co-reactant's metal, off the film's composition; a dose converts or removes nearly all of the main solid within reach, so the amounts may depend on that assumed depth; the co-reactant by itself, from the clean face, goes on depositing its own metal", "475 to 575 °C": "the cycles deposit an excess of the co-reactant's metal, off the film's composition; a dose converts or removes nearly all of the main solid within reach, so the amounts may depend on that assumed depth", "600 to 625 °C": "self-limited growth, off the film's composition; a dose converts or removes nearly all of the main solid within reach, so the amounts may depend on that assumed depth", "650 °C": "growth, off the film's composition; a dose converts or removes nearly all of the main solid within reach, so the amounts may depend on that assumed depth; the deposit rises steeply with a longer dose of Al(CH3)3, to several layers"}, "°C": [100, 150, 200, 250, 300, 350, 400], "Ir in a cycle": [0.0071, 0.011, 0.043, 0.14, 0.58, 1.8, 4.8], "Al in a cycle": [0, -0.066, 0, 0, 0.04, 0.86, 87], "Ir from the precursor alone": [0, 0, 0, 0, 0, 0, 0], "atoms from Al(CH3)3 alone, in one dose after a long exposure of the clean face": [0, 0, 0, 0.075, 1.4, 14, 110], "still_changing_in_the_last_cycle": "75 and 175 °C", "where_the_film_loses_almost_only_Al,_which_can't_last": "50 °C", "where_the_layer_swings_from_cycle_to_cycle_so_that_the_last_ones'_mean_is_given": "300 to 375 °C", "at_250_°C_where_the_cycles_give_no_growth": {"left_on_each_nm2": {"AlF2*": 4.0, "AlF*": 0.38, "AlF3*": 0.34}, "most_limiting_step": "IrF* → Ir* + F*, in the dose and purge of IrF6. Made ten times faster both ways, it raises the growth a few cycles later from 0.14 to 0.99, the most of 16 tried that pile up no residue. Over the last 20 of 200 more cycles the mean growth is 0.99 with that haste, and 0.14 without. It makes a bare adatom, which real growth may not need."}}, "r²SCAN+rVV10": {"outcomes": {"50 to 100 °C": "no growth of IrAl, with solid AlF3 favoured", "125 °C": "self-limited growth, off the film's composition", "150 to 375 °C": "self-limited growth, off the film's composition, with solid AlF3 favoured", "400 °C": "growth, off the film's composition; the co-reactant by itself, from the clean face, goes on depositing its own metal", "425 °C": "growth, off the film's composition; a dose converts or removes nearly all of the main solid within reach, so the amounts may depend on that assumed depth; the co-reactant by itself, from the clean face, goes on depositing its own metal", "450 to 475 °C": "growth; a dose converts or removes nearly all of the main solid within reach, so the amounts may depend on that assumed depth; the co-reactant by itself, from the clean face, goes on depositing its own metal", "500 to 525 °C": "growth, off the film's composition; a dose converts or removes nearly all of the main solid within reach, so the amounts may depend on that assumed depth; the co-reactant by itself, from the clean face, goes on depositing its own metal", "550 to 650 °C": "the cycles deposit an excess of the co-reactant's metal, off the film's composition; a dose converts or removes nearly all of the main solid within reach, so the amounts may depend on that assumed depth; the co-reactant by itself, from the clean face, goes on depositing its own metal"}, "°C": [100, 150, 200, 250, 300, 350, 400], "Ir in a cycle": [0.0081, 0.68, 1.0, 0.9, 1.3, 2.0, 2.7], "Al in a cycle": [-0.0086, 0, 0, 0, 0, 0.12, 0.62], "Ir from the precursor alone": [0, 0, 0, 0, 0, 0, 0], "atoms from Al(CH3)3 alone, in one dose after a long exposure of the clean face": [0, 0, 0, 0, 0, 0.17, 1.8], "still_changing_in_the_last_cycle": "300 to 325 °C", "where_the_layer_swings_from_cycle_to_cycle_so_that_the_last_ones'_mean_is_given": "50, 350 to 500 and 600 °C", "at_100_°C_where_the_cycles_give_no_growth": {"left_on_each_nm2": {"H*": 13, "F*": 7.5, "AlF3*": 4.7}, "most_limiting_step": "HF* → HF(g), in the dose and purge of IrF6. Its barrier on the bare face is 0.31 eV. Made ten times faster both ways, it raises the growth a few cycles later from 0.0081 to 0.2, the most of 16 tried that pile up no residue. Over the last 20 of 200 more cycles the mean growth is 0.19 with that haste, and 0.0081 without."}}, "optB88-vdW": {"outcomes": {"50 °C": "self-limited growth, off the film's composition, with solid AlF3 favoured", "75 to 100 °C": "no growth of IrAl", "125 to 250 °C": "no growth of IrAl, with solid AlF3 favoured", "275 to 350 °C": "self-limited growth, off the film's composition, with solid AlF3 favoured", "375 °C": "self-limited growth, off the film's composition, with solid AlF3 favoured; a dose converts or removes nearly all of the main solid within reach, so the amounts may depend on that assumed depth", "400 °C": "self-limited growth, with solid AlF3 favoured; a dose converts or removes nearly all of the main solid within reach, so the amounts may depend on that assumed depth", "425 to 525 °C": "self-limited growth, off the film's composition; a dose converts or removes nearly all of the main solid within reach, so the amounts may depend on that assumed depth", "550 to 650 °C": "growth, off the film's composition; a dose converts or removes nearly all of the main solid within reach, so the amounts may depend on that assumed depth; the deposit rises steeply with a longer dose of Al(CH3)3, to several layers"}, "°C": [100, 150, 200, 250, 300, 350, 400], "Ir in a cycle": [0, 0, 0.012, 0.1, 0.51, 1.9, 3.8], "Al in a cycle": [0, -0.031, -0.054, 0, 0.016, 0.52, 3.4], "Ir from the precursor alone": [0, 0, 0, 0, 0, 0, 0], "where_the_film_loses_almost_only_Al,_which_can't_last": "75 and 125 to 150 °C", "where_the_layer_swings_from_cycle_to_cycle_so_that_the_last_ones'_mean_is_given": "300 to 400 °C"}, "RPBE": {"outcomes": {"50 °C": "no growth of IrAl, with solid C favoured", "75 to 225 °C": "no growth of IrAl", "250 to 425 °C": "self-limited growth, off the film's composition", "450 °C": "self-limited growth, off the film's composition; a dose converts or removes nearly all of the main solid within reach, so the amounts may depend on that assumed depth", "475 to 525 °C": "self-limited growth; a dose converts or removes nearly all of the main solid within reach, so the amounts may depend on that assumed depth", "550 to 625 °C": "growth, off the film's composition; a dose converts or removes nearly all of the main solid within reach, so the amounts may depend on that assumed depth; the deposit rises steeply with a longer dose of Al(CH3)3, to several layers", "650 °C": "growth, off the film's composition; a dose converts or removes nearly all of the main solid within reach, so the amounts may depend on that assumed depth; the co-reactant by itself, from the clean face, goes on depositing its own metal"}, "°C": [100, 150, 200, 250, 300, 350, 400], "Ir in a cycle": [0, 0.015, 0.08, 0.3, 1.2, 3.1, 4.4], "Al in a cycle": [-0.075, 0, 0, 0, 0, 0.022, 0.36], "Ir from the precursor alone": [0, 0, 0, 0, 0, 0, 0], "where_the_film_loses_almost_only_Al,_which_can't_last": "100 °C", "at_225_°C_where_the_cycles_give_no_growth": {"left_on_each_nm2": {"Al(CH3)*": 5.9}, "most_limiting_step": "IrF* → Ir* + F*, in the dose and purge of IrF6. Made ten times faster both ways, it raises the growth a few cycles later from 0.15 to 1.1, the most of 43 tried that pile up no residue. Over the last 20 of 200 more cycles the mean growth is 1.1 with that haste, and 0.15 without. It makes a bare adatom, which real growth may not need."}}, "rev-vdW-DF2, if every adsorbate crowds every other": {"50 to 225 °C": "no growth of IrAl", "250 to 275 °C": "no growth of IrAl, with solid AlF3 favoured", "300 to 325 °C": "self-limited growth, off the film's composition, with solid AlF3 favoured", "350 °C": "self-limited growth, off the film's composition", "400 °C": "self-limited growth, off the film's composition, with solid C favoured; a dose converts or removes nearly all of the main solid within reach, so the amounts may depend on that assumed depth", "425 to 475 °C": "self-limited growth, off the film's composition", "500 to 550 °C": "growth, off the film's composition; the deposit rises steeply with a longer dose of Al(CH3)3, to several layers", "575 °C": "growth, off the film's composition; a dose converts or removes nearly all of the main solid within reach, so the amounts may depend on that assumed depth; the deposit rises steeply with a longer dose of Al(CH3)3, to several layers", "600 to 650 °C": "self-limited growth, off the film's composition; a dose converts or removes nearly all of the main solid within reach, so the amounts may depend on that assumed depth"}, "rev-vdW-DF2, if a metal atom can join or leave the film with one halogen, as at a kink": {"50 °C": "no growth of IrAl", "75 °C": "self-limited growth, off the film's composition", "100 to 275 °C": "self-limited growth, off the film's composition, with solid AlF3 favoured", "300 to 325 °C": "growth, off the film's composition, with solid AlF3 favoured; the co-reactant by itself, from the clean face, goes on depositing its own metal", "350 °C": "growth, off the film's composition; a dose converts or removes nearly all of the main solid within reach, so the amounts may depend on that assumed depth; the co-reactant by itself, from the clean face, goes on depositing its own metal", "375 °C": "growth, off the film's composition; the co-reactant by itself, from the clean face, goes on depositing its own metal", "400 to 450 °C": "the cycles deposit an excess of the co-reactant's metal, off the film's composition; a dose converts or removes nearly all of the main solid within reach, so the amounts may depend on that assumed depth; the co-reactant by itself, from the clean face, goes on depositing its own metal", "475 to 575 °C": "the cycles deposit an excess of the co-reactant's metal, off the film's composition; a dose converts or removes nearly all of the main solid within reach, so the amounts may depend on that assumed depth", "600 to 625 °C": "self-limited growth, off the film's composition; a dose converts or removes nearly all of the main solid within reach, so the amounts may depend on that assumed depth", "650 °C": "growth, off the film's composition; a dose converts or removes nearly all of the main solid within reach, so the amounts may depend on that assumed depth; the deposit rises steeply with a longer dose of Al(CH3)3, to several layers"}}, "one_simulated_cycle": {"about": "Cycle 100 of rev-vdW-DF2's simulation at 600 °C, on each nm². Only the largest amounts are given.", "doses": [{"dose": "IrF6", "gases_given_off_less_taken_up": {"IrF6(g)": -21, "AlF3(g)": 17, "IrF4(g)": 12, "AlF(g)": 8.8, "H2(g)": 0.31, "IrF5(g)": 0.12, "AlHF2(g)": 0.099}, "left_after_its_purge": {"F*": 14, "Ir*": 0.27}, "change_in_solids": {"Ir(s)": 11, "Ir2Al9(s)": -1.3, "IrAl3(s)": -0.054}}, {"dose": "Al(CH3)3", "gases_given_off_less_taken_up": {"H2(g)": 200, "C2H2(g)": 87, "Al(CH3)3(g)": -72, "CH3(g)": 16, "AlF(g)": 7.0, "Al(CH3)F2(g)": 2.6, "HF(g)": 1.7}, "left_after_its_purge": {"Al*": 12, "C2*": 7.9, "Al(CH3)*": 5.8}, "change_in_solids": {"Ir(s)": -11, "Ir2Al9(s)": 4.0, "IrAl3(s)": 2.9, "Al(s)": 0.021}}, {"dose": "H2", "gases_given_off_less_taken_up": {"H2(g)": -9.0, "C2H2(g)": 5.8, "C2H4(g)": 4.2, "CH4(g)": 1.5}, "left_after_its_purge": {"Al*": 13, "AlH*": 0.72}, "change_in_solids": {"IrAl3(s)": -2.7, "Ir2Al9(s)": 1.4, "Al(s)": 0.052}}]}, "simulated_window_up_to_400_°C": {"rev-vdW-DF2": "none", "r²SCAN+rVV10": "none", "optB88-vdW": "none", "RPBE": "none", "agreement": "No functional has one.", "rev-vdW-DF2, if every adsorbate crowds every other": "375 °C", "rev-vdW-DF2, if a metal atom can join or leave the film with one halogen, as at a kink": "none", "self-limited growth, without the window's other conditions": {"rev-vdW-DF2": "none", "r²SCAN+rVV10": "125 to 375 °C", "optB88-vdW": "50 and 275 to 400 °C", "RPBE": "250 to 400 °C"}}}